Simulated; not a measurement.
{"material": "SnS₂ on WSeTe", "family": "stacked monolayers of unlike semiconductors", "design": {"first": "WSeTe", "second": "SnS2"}, "what": "The band offsets of one monolayer on another. The barrier for an electron is the second sheet's conduction edge less the first's, and for a hole the first's valence edge less the second's. Where a sheet's two faces are of different elements, the one named last faces the other sheet. A polar sheet's free structure may be given either way up. No sheet's stability was tested. Structures are Cartesian, in Å.", "method": "Each free sheet is relaxed in r²SCAN+rVV10 within its structure type, after a rough relaxation in PBEsol. Its band edges against the vacuum are HSE06's, with r²SCAN's shift by spin–orbit coupling. A slightly strained common cell, relaxed in r²SCAN+rVV10, adds the dipole that joining makes. It stands for a twisted or incommensurate stack, on which the spacing and binding depend. The sheets' mixing of states and screening of each other are left out, as are excitons, and an alloy is one ordered cell. All is in VASP, without spin polarisation.", "check_against_measurements": {"summary": "No barrier for electrons was scored against a measurement in this family. Five between dichalcogenides of Mo, W or Pt were missed by 0.07 eV on average (Baranowski 2017, Li 2021, Catanzaro 2023, Zhao 2024, Zhang 2025). The one that was found for another sheet, from MoS₂ into BN, is converted from two measurements for holes that disagree (Xing 2020, Huberich 2026), and the calculation is 1.3 eV under their mean. The barrier for holes failed its check, mostly through doubtful measurements that it missed by up to 2.8 eV, as from WSe₂ into SnS₂ (Zribi 2019). It was 0.4 to 0.5 eV too small into BN from three dichalcogenides (Ulstrup 2019, Sushko 2020, Magorrian 2022), and 0.4 too large from MoSe₂ into PbI₂ (Xiao 2020). From WS₂ into GaS it is 0.97 eV, against 0.58 for stoichiometric GaS and 0.92 for a sulphur-poor film (Lu 2021). The least change below is a guess from those misses. No binding energy was checked.", "properties": {"barrier for electrons": {"bar": "unchecked", "least_change_taken_as_resolved": "0.6 eV"}}, "failed": {"barrier for holes": "an error in a change of 1.12 eV, against a bar of 0.35 and 1.07 for predicting no change, mostly through three doubtful measurements among nine"}}, "caution": "Some of these results are doubtful; see the notes after them.", "first": {"name": "WSeTe", "formula": "WTeSe", "structure_type": "trigonal prisms, like MoS₂", "edges_against_the_facing_vacuum_eV": {"r2SCAN": {"valence": -4.731, "conduction": -3.255}, "HSE06": {"valence": -4.903, "conduction": -3.104}, "HSE06_with_spin_orbit_shift": {"valence": -4.648, "conduction": -3.154}}, "edges_in_this_cell's_zone": ["K", "K"], "gap_eV": 1.493, "least_direct_gap_eV": 1.493, "vacuum_rise_from_far_to_facing_side_eV": -0.772, "before_relaxing": {"symbols": ["Se", "W", "Te"], "cell": [[3.3667, 0.0, 0.0], [-1.68335, 2.915648, 0.0], [0.0, 0.0, 17.626594]], "positions": [[-0.0, 1.943765, 7.0], [0.0, 0.0, 8.681272], [-0.0, 1.943765, 10.626594]]}, "relaxed": {"symbols": ["Se", "W", "Te"], "cell": [[3.420132, 0.0, 0.0], [-1.710066, 2.961921, 0.0], [0.0, 0.0, 17.471381]], "positions": [[-0.0, 1.974614, 7.0], [-0.0, 0.0, 8.614194], [-0.0, 1.974614, 10.471381]]}}, "second": {"name": "SnS2", "formula": "SnS2", "structure_type": "octahedra, like CdI₂", "edges_against_the_facing_vacuum_eV": {"r2SCAN": {"valence": -7.094, "conduction": -5.125}, "HSE06": {"valence": -7.396, "conduction": -4.936}, "HSE06_with_spin_orbit_shift": {"valence": -7.391, "conduction": -4.934}}, "edges_in_this_cell's_zone": ["0.28 Å⁻¹ from Γ", "M"], "gap_eV": 2.457, "least_direct_gap_eV": 2.74, "vacuum_rise_from_far_to_facing_side_eV": 0.0, "before_relaxing": {"symbols": ["S", "Sn", "S"], "cell": [[3.4892, 0.0, 0.0], [-1.7446, 3.021736, 0.0], [0.0, 0.0, 16.753491]], "positions": [[-0.0, 2.014491, 7.0], [0.0, 0.0, 8.376745], [1.7446, 1.007245, 9.753491]]}, "relaxed": {"symbols": ["S", "Sn", "S"], "cell": [[3.656027, 0.0, 0.0], [-1.828014, 3.166213, 0.0], [0.0, 0.0, 16.933342]], "positions": [[-0.0, 2.110808, 7.0], [-0.0, 0.0, 8.466671], [1.828014, 1.055404, 9.933342]]}}, "alignment": "type III, with the conduction edge of SnS₂ 0.01 eV below the valence edge of WSeTe", "barriers_from_first_into_second_eV": {"electron": -1.502, "hole": 2.465}, "stack": {"principal_strains": [[0.0136, 0.0136], [-0.0131, -0.0131]], "spacing_A": 3.682, "rigid_binding_meV_per_A2": 14.96, "rise_of_second_sheet_by_the_dipole_eV": 0.277, "before_relaxing": {"symbols": ["Se", "W", "Te", "Se", "W", "Te", "Se", "W", "Te", "Se", "W", "Te", "Se", "W", "Te", "Se", "W", "Te", "Se", "W", "Te", "Se", "W", "Te", "Se", "W", "Te", "Se", "W", "Te", "Se", "W", "Te", "Se", "W", "Te", "Se", "W", "Te", "S", "Sn", "S", "S", "Sn", "S", "S", "Sn", "S", "S", "Sn", "S", "S", "Sn", "S", "S", "Sn", "S", "S", "Sn", "S", "S", "Sn", "S", "S", "Sn", "S", "S", "Sn", "S", "S", "Sn", "S", "S", "Sn", "S"], "cell": [[12.499266, 0.0, 0.0], [-6.249632, 10.824684, 0.0], [0.0, 0.0, 23.896723]], "positions": [[-1.922963, 7.771568, 7.0], [-3.845927, 8.32668, 8.614194], [-1.922963, 7.771568, 10.471381], [1.442224, 8.604236, 7.0], [-0.48074, 9.159348, 8.614194], [1.442224, 8.604236, 10.471381], [4.807411, 9.436904, 7.0], [2.884447, 9.992016, 8.614194], [4.807411, 9.436904, 10.471381], [0.480741, 5.273564, 7.0], [-1.442223, 5.828676, 8.614194], [0.480741, 5.273564, 10.471381], [3.845929, 6.106232, 7.0], [1.922965, 6.661344, 8.614194], [3.845929, 6.106232, 10.471381], [7.211116, 6.9389, 7.0], [5.288152, 7.494012, 8.614194], [7.211116, 6.9389, 10.471381], [2.884446, 2.77556, 7.0], [0.961482, 3.330672, 8.614194], [2.884446, 2.77556, 10.471381], [6.249633, 3.608228, 7.0], [4.326669, 4.16334, 8.614194], [6.249633, 3.608228, 10.471381], [9.614821, 4.440896, 7.0], [7.691857, 4.996008, 8.614194], [9.614821, 4.440896, 10.471381], [-4.326668, 10.269572, 7.0], [0.0, 0.0, 8.614194], [-4.326668, 10.269572, 10.471381], [5.288151, 0.277556, 7.0], [3.365187, 0.832668, 8.614194], [5.288151, 0.277556, 10.471381], [8.653338, 1.110224, 7.0], [6.730374, 1.665336, 8.614194], [8.653338, 1.110224, 10.471381], [-0.480741, 1.942892, 7.0], [10.095561, 2.498004, 8.614194], [-0.480741, 1.942892, 10.471381], [8.642844, 0.170001, 16.896723], [9.68445, 1.974114, 15.430052], [7.601238, 1.974115, 13.963381], [5.518028, 5.582343, 16.896723], [6.559634, 7.386456, 15.430052], [4.476422, 7.386457, 13.963381], [5.518028, 1.974115, 16.896723], [6.559633, 3.778228, 15.430052], [4.476422, 3.778229, 13.963381], [-0.731605, 9.190571, 16.896723], [6.559633, 0.17, 15.430052], [4.476422, 0.170001, 13.963381], [2.393212, 7.386457, 16.896723], [3.434817, 9.19057, 15.430052], [1.351606, 9.190571, 13.963381], [2.393211, 3.778229, 16.896723], [3.434817, 5.582342, 15.430052], [1.351606, 5.582343, 13.963381], [2.393211, 0.170001, 16.896723], [3.434817, 1.974114, 15.430052], [1.351605, 1.974115, 13.963381], [-0.731605, 5.582343, 16.896723], [0.310001, 7.386456, 15.430052], [-1.773211, 7.386457, 13.963381], [-0.731605, 1.974115, 16.896723], [0.31, 3.778228, 15.430052], [-1.773211, 3.778229, 13.963381], [5.518028, 9.190571, 16.896723], [0.31, 0.17, 15.430052], [10.726055, 0.170001, 13.963381], [-3.856421, 7.386457, 16.896723], [-2.814816, 9.19057, 15.430052], [-4.898027, 9.190571, 13.963381], [8.642845, 3.778229, 16.896723], [-2.814816, 5.582342, 15.430052], [7.601239, 5.582343, 13.963381]]}, "relaxed": {"symbols": ["Se", "W", "Te", "Se", "W", "Te", "Se", "W", "Te", "Se", "W", "Te", "Se", "W", "Te", "Se", "W", "Te", "Se", "W", "Te", "Se", "W", "Te", "Se", "W", "Te", "Se", "W", "Te", "Se", "W", "Te", "Se", "W", "Te", "Se", "W", "Te", "S", "Sn", "S", "S", "Sn", "S", "S", "Sn", "S", "S", "Sn", "S", "S", "Sn", "S", "S", "Sn", "S", "S", "Sn", "S", "S", "Sn", "S", "S", "Sn", "S", "S", "Sn", "S", "S", "Sn", "S", "S", "Sn", "S"], "cell": [[12.499266, 0.0, 0.0], [-6.249632, 10.824684, 0.0], [0.0, 0.0, 24.0891]], "positions": [[-1.922854, 7.772279, 7.0], [-3.846269, 8.328365, 8.596449], [-1.923936, 7.77536, 10.430632], [1.443114, 8.60312, 7.000289], [-0.479496, 9.159333, 8.594295], [1.442681, 8.599136, 10.432191], [4.808088, 9.436627, 7.00208], [2.885348, 9.99044, 8.597453], [4.807822, 9.434352, 10.4405], [0.479694, 5.272948, 7.001025], [-1.443845, 5.829182, 8.595944], [0.475676, 5.272197, 10.435554], [3.845856, 6.106033, 7.002082], [1.922103, 6.658992, 8.596404], [3.844143, 6.102795, 10.440408], [7.210825, 6.938645, 7.002064], [5.287814, 7.493121, 8.599133], [7.209741, 6.941572, 10.439935], [2.884719, 2.775733, 7.002269], [0.960617, 3.330211, 8.598748], [2.88604, 2.775562, 10.440963], [6.249738, 3.608282, 7.002363], [4.327543, 4.162696, 8.599424], [6.25107, 3.608636, 10.442594], [9.614727, 4.440693, 7.00173], [7.690814, 4.996388, 8.599017], [9.61148, 4.443629, 10.438977], [-4.326831, 10.270507, 7.00159], [2e-06, 0.000245, 8.600239], [-4.324102, 10.273002, 10.438147], [5.28843, 0.277692, 7.000831], [3.366443, 0.833992, 8.597763], [5.293551, 0.277902, 10.43445], [8.653619, 1.110325, 7.001902], [6.731876, 1.666262, 8.59809], [8.655261, 1.108206, 10.439286], [-0.481176, 1.94251, 7.002277], [10.095148, 2.498091, 8.599548], [-0.481924, 1.943033, 10.441551], [8.643719, 0.171194, 17.088339], [9.685186, 1.972948, 15.606948], [7.597524, 1.977436, 14.118963], [5.517693, 5.583004, 17.086586], [6.559956, 7.386349, 15.606181], [4.478058, 7.390907, 14.118383], [5.516416, 1.974479, 17.087838], [6.559805, 3.778368, 15.605516], [4.475581, 3.777987, 14.116642], [-0.732564, 9.191634, 17.088993], [6.560047, 0.170194, 15.608431], [4.471627, 0.167917, 14.123695], [2.392882, 7.38764, 17.088626], [3.436076, 9.191133, 15.607865], [1.350169, 9.194673, 14.126058], [2.391696, 3.778162, 17.088084], [3.434821, 5.582114, 15.606126], [1.359084, 5.584435, 14.122477], [2.391062, 0.170657, 17.088386], [3.434228, 1.974094, 15.606642], [1.351156, 1.974653, 14.117348], [-0.73151, 5.581148, 17.08837], [0.310515, 7.38547, 15.609788], [-1.770935, 7.384247, 14.127787], [-0.732452, 1.973901, 17.0891], [0.309676, 3.777663, 15.607714], [-1.768865, 3.775156, 14.119196], [5.517503, 9.192682, 17.088579], [0.309641, 0.170437, 15.607188], [10.726648, 0.171824, 14.11723], [-3.858002, 7.386738, 17.088425], [-2.815356, 9.191543, 15.60921], [-4.899553, 9.184785, 14.119904], [8.643098, 3.777963, 17.087884], [-2.815361, 5.581356, 15.607741], [7.60437, 5.578066, 14.117544]]}}, "notes_on_the_results": {"warnings": ["Whatever its alignment is said to be, the junction has next to no gap, by HSE06's or r²SCAN's edges or at the k-points of the strained stack. Electrons can then cross between the sheets, which the stack's coarse k-mesh counts badly, so the dipole, the barriers and the type of alignment are unreliable."]}, "run_times": ["r²SCAN+rVV10 relaxation of a free sheet in VASP, on 9×9 k-points, 2 runs (3 atoms): 256 to 325 s each on 16 vCPUs (AMD EPYC, Intel Xeon).", "r²SCAN and HSE06 bands of a free sheet in VASP, on 18×18 k-points, 2 runs (3 atoms): 174 to 241 s each on 16 vCPUs (Intel Xeon).", "r²SCAN bands of a free sheet with spin–orbit coupling in VASP, on 36×36 k-points, 2 runs (3 atoms): 240 to 333 s each on 16 vCPUs (AMD EPYC, Intel Xeon).", "r²SCAN+rVV10 search for the stack's spacing in VASP, on 2×2 k-points (75 atoms): 1,687 s on 60 vCPUs (AMD EPYC).", "r²SCAN+rVV10 relaxation of the stack in VASP, on 2×2 k-points (75 atoms): 2,166 s on 60 vCPUs (AMD EPYC).", "r²SCAN+rVV10 energy and dipole of the stack in VASP, on 2×2 k-points (75 atoms): 947 s on 60 vCPUs (AMD EPYC).", "r²SCAN+rVV10 energy and dipole of the stack's lower sheet in VASP, on 2×2 k-points (39 atoms): 631 s on 60 vCPUs (AMD EPYC).", "r²SCAN+rVV10 energy and dipole of the stack's upper sheet in VASP, on 2×2 k-points (36 atoms): 376 s on 60 vCPUs (AMD EPYC)."]}